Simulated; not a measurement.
{"formula": "La5Co2Zn", "space_group": "I4/mcm", "property": "electric field gradients and quadrupole couplings", "method": {"name": "r²SCAN", "program": "dft", "known_error": "In our tests on 74 crystals, none a known magnet or with a U, 83 quadrupole couplings lay typically 10% from the measured ones, but small ones can be far off, and in four salts with nearly degenerate d orbitals Fe's Mössbauer splittings were mostly 1.6 to 3 times too large."}, "notes": ["The gradients are for atoms at rest. Vzz is the tensor's principal value of largest size. A coupling is the size of eQVzz/h, for the isotope's tabulated quadrupole moment Q (Stone, IAEA, INDC(NDS)-0833, 2021). A site's number counts its element's sites in the structure's order.", "The remaining notes are on the crystal's structure and ground state.", "r²SCAN puts the magnetic metals Cr, Fe and Co too low in energy beside many of their compounds, so one that has been made can seem unstable, most of all where that element is among its competing phases.", "r²SCAN can give a metal moments that are too large, or that the real one lacks, and can choose the wrong order."], "caution": "Some of these results are doubtful; see the notes after them.", "structure": {"cell": {"a": 8.104, "c": 13.156}, "sites": [["La", "4c", 0, 0, 0], ["La", "16l", 0.1577, 0.6577, 0.1369], ["Co", "8h", 0.3675, 0.8675, 0], ["Zn", "4a", 0, 0, 0.25]], "relaxed_in": "r²SCAN", "starting_structure": "a calculated one from the Alexandria database"}, "values": {"sites": {"La1": {"Vzz_1e21_V_per_m2": -1.55, "asymmetry": 0.11, "isotope": "139La", "quadrupole_coupling_size_MHz": 7.7, "highest_NQR_line_MHz": 1.65}, "La2": {"Vzz_1e21_V_per_m2": 6.87, "asymmetry": 0.66, "isotope": "139La", "quadrupole_coupling_size_MHz": 34.2, "highest_NQR_line_MHz": 6.99}, "Co": {"Vzz_1e21_V_per_m2": 3.46, "asymmetry": 0.15, "Vzz_axis": "along c", "isotope": "59Co", "quadrupole_coupling_size_MHz": 35.2, "highest_NQR_line_MHz": 7.52}, "Zn": {"Vzz_1e21_V_per_m2": null}}}, "ground_state": {"method": "r²SCAN", "program": "dft", "energy_above_hull_meV_per_atom": 77, "magnetic_order": "antiferromagnetic"}, "notes_on_the_results": {"notes": ["In 10²¹ V/m², Vzz comes out as −0.2 (asymmetry 0.31) at Zn. That isn't given as a value, since it changes much with the k-points.", "By Löwdin's projections, Co's d orbitals hold 7.86 electrons, and dxy + dx²−y² − (dxz + dyz)/2 − dz² is +0.02, with z along the axis of Vzz. These counts move charge from anions to cations, so they compare only between sites with like neighbours, and to about 0.03 electron. A positive imbalance makes Vzz more positive, but uneven p orbitals, which aren't counted, often outweigh it.", "At La1 and La2, a coarser mesh of k-points may change the gradient by up to a quarter, or by 0.04 × 10²¹ V/m² where it is small.", "The gradients are those of the magnetic state, whose order, uneven filling of the orbitals or slight distortion can give a site a gradient or an asymmetry that the structure's symmetry forbids. Where it makes a site's atoms differ, the largest is given. Vzz runs from +2.22 to +3.46 at Co. An NQR line leaves out the hyperfine field of that order, which would split it.", "The remaining notes are on the crystal's structure and ground state.", "In its magnetic order, a distortion strains the crystal by up to 0.4% and shifts atoms by up to 0.02 Å, which is averaged out in the structure that is given."]}, "run_times": {"this_property": ["r²SCAN single point with electric field gradients, 2 runs (32 atoms, spin-polarised): 85 s (72 k-points) and 3.5 min (128 k-points) on 16 vCPUs (AMD EPYC).", "r²SCAN single point (32 atoms, 108 k-points, spin-polarised): 2.2 min on 16 vCPUs (AMD EPYC).", "Together these used 1.9 vCPU-hours."]}}